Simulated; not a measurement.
{"formula": "TmFeO3", "space_group": "Pnma", "property": "band gap", "method": {"name": "HSE06, without phonons or spin–orbit coupling", "program": "our DFT code", "known_error": "In our tests on 44 magnetic insulators of 3d metals, HSE06 missed the measured gap, mostly an edge of absorption, by 0.7 eV on average, and was usually too wide."}, "notes": ["Real 4f levels can lie within the gap, and absorb light below it.", "Excitations within a partly filled d shell can absorb light far below this gap.", "Coordinates of k are in the reciprocal axes of the conventional cell.", "The remaining notes are on the crystal's structure and ground state.", "Tm is calculated as trivalent, with its 4f electrons held in the core, so their moment and levels are left out. Its PAW file is pslibrary's, regenerated with an added f projector that was set by agreement with VASP.", "Tm's empty 4f level may really lie below the conduction band, and narrow the gap.", "r²SCAN+U can choose the wrong magnetic order, or give one to a crystal that really has none."], "values": {"band_gap_eV": 3.67, "gap_type": "direct", "valence_top_at": "zone-boundary point k = (0, 0.5, 0.5)", "conduction_bottom_at": "zone-boundary point k = (0, 0.5, 0.5)", "least_direct_gap_eV": 3.67, "sizes_of_the_largest_moments_within_atomic_spheres_μB": {"Fe": 3.98}}, "structure": {"cell": {"a": 5.558, "b": 7.574, "c": 5.207}, "sites": [["Tm", "4c", 0.0724, 0.25, 0.4781], ["Fe", "4a", 0, 0, 0], ["O", "4c", 0.4532, 0.25, 0.6227], ["O", "8d", 0.1934, 0.5626, 0.6898]], "relaxed_in": "r²SCAN+U (U = 2.5 eV on Fe)", "starting_structure": "a measured one from the Crystallography Open Database"}, "ground_state": {"method": "r²SCAN+U", "program": "our DFT code", "energy_above_hull_meV_per_atom": 0, "band_gap_eV": 2.71, "magnetic_order_without_4f_moments": "antiferromagnetic"}, "run_times": {"this_property": ["Our DFT code, HSE06 single point (20 atoms, 32 k-points, spin-polarised): 2.3 min on 16 vCPUs (AMD EPYC)."]}}